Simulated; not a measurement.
{"formula": "BaCu2F8", "space_group": "C2", "property": "large polarons", "method": {"name": "r²SCAN, by Fröhlich's model and Feynman's solution of it, from the band masses, the Born charges and the vibrations at Γ", "program": "dft", "known_error": "In our tests on six simple semiconductors and halides, the electrons' coupling lay within 20% of the value that follows from measurements in five (listed by Devreese, arXiv:cond-mat/0004497) and was half of it in CuCl (whose measured phonon we took from memory), and holes, edges of d or f bands and compounds of Pb, Bi or Po weren't tested."}, "notes": ["Masses are in electron masses, at the polar phonons' energy from each band edge, and α is the Fröhlich coupling. The model leaves out short-range forces, which can trap a carrier whatever its α.", "Here k is in the reciprocal vectors of the cell that is given.", "The remaining notes are on the crystal's structure and ground state.", "In our tests on oxides and fluorides of Cu or Ag that is beyond divalent, the gap in r²SCAN was typically 45 to 65% narrower than HSE06's, which may itself be too wide."], "caution": "Some of these results are doubtful; see the notes after them.", "structure": {"cell": {"a": 12.422, "b": 5.166, "c": 5.544, "beta": 112.14}, "sites": [["Ba", "2a", 0, 0, 0], ["Cu", "4c", 0.2479, 0.0694, 0.7447], ["F", "4c", 0.1072, 0.1801, 0.6924], ["F", "4c", 0.1096, 0.4564, 0.1944], ["F", "4c", 0.1922, 0.9054, 0.4419], ["F", "4c", 0.1947, 0.7482, 0.9613]], "relaxed_in": "r²SCAN", "starting_structure": "a calculated one from the Alexandria database"}, "values": {"electron_frohlich_coupling": null, "electron_polaron_binding_meV": null, "electron_polaron_mass_m_e": null, "hole_frohlich_coupling": 12.2, "hole_polaron_binding_meV": null, "hole_polaron_mass_m_e": null, "mean_longitudinal_polar_phonon_meV": 26}, "ground_state": {"method": "r²SCAN", "program": "dft", "energy_above_hull_meV_per_atom": 64, "magnetic_order": "none"}, "notes_on_the_results": {"notes": ["ε∞ is 3.50 and ε₀ is 6.85, and 1/ε∞ − 1/ε₀, as a mean over directions, is 0.141. The longitudinal polar modes that screen most lie between 13 and 83 meV. One mean stands for them only roughly.", "Electrons, at a point near k = (0.21, 0, −0.45): the conductivity mass is 4.3, and α uses ⟨√m⟩² = 4.5. Summed over the polar modes, α is 7.20, and with a mean phonon of 26 meV the length √(ħ/2mω) is 5.7 Å. The polaron is bound by 218 meV, and its mass is 78. The polaron's binding and mass are unsure, since so strongly coupled a carrier may well trap itself and hop, which a large polaron's model doesn't describe. None of these numbers for the electrons counts as a value, since in r²SCAN another valley at a point near k = (0, 0.43, 0), or a flat stretch of the band, lies within 0.05 eV of their edge, and the model leaves that out.", "Holes, at the zone-boundary point k = (1, 0, 0): the conductivity mass is 12, and α uses ⟨√m⟩² = 13. Summed over the polar modes, α is 12.17, and with a mean phonon of 26 meV the length √(ħ/2mω) is 3.4 Å. The polaron is bound by 481 meV, and its mass is 4000. The polaron's binding and mass count as no value, since so strongly coupled a carrier may well trap itself and hop, which a large polaron's model doesn't describe.", "With so narrow a calculated gap, ε∞ and a light band's mass can be far off, and the polarons' values with them."]}, "run_times": {"this_property": ["r²SCAN DFPT Γ-point phonons, permittivity and Born charges with their ground state (11 atoms, 128 k-points, further k-points of its own for the field's response): 59 s on 16 vCPUs (AMD EPYC).", "r²SCAN single point with band energies (11 atoms, 60 k-points, bands at 196 k-points): 16 s on 16 vCPUs (AMD EPYC).", "r²SCAN single point with band energies, 3 runs (11 atoms, 60 k-points): from 11 s (bands at 15 k-points) to 33 s (bands at 105 k-points) on 4 vCPUs (AMD EPYC), summing to 57 s.", "Together these used 24 vCPU-minutes."]}}